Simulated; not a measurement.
{"film": "CoSi2", "face": "CoSi₂(110)", "precursor": "Co2(CO)8", "co_reactants": ["Si3H8"], "about": "A calculated cycle of thermal atomic layer deposition (ALD), in growth on one face of the film itself, so it says nothing of nucleation on another material. Its values are calculated, and use a measurement only where they say so. The precursor and the process may never have been tried, and volatility wasn't calculated. * marks an adsorbed species, (g) a gas and (s) a solid. Formulas show which atoms are joined, and no multiple bonds.", "caveat": "In rev-vdW-DF2's tests of this slab with Cl, CO and an adatom, a finer k-mesh than the energies' moved an energy of adsorption by up to 0.03 eV (1.8%), a wider cell (where the site was the same) by 0.02 eV (1.3%), and more held layers by 0.03 eV (1.8%), where the percentages are of those energies' mean size.", "series": ["Thermal ALD on CoSi₂(110) with Si3H8, in which the metal's precursor changes", "Thermal ALD on CoSi₂(110) from Co2(CO)8, in which the co-reactant changes", "Thermal ALD from Co2(CO)8 and Si3H8, in which the film or its face changes"], "conditions": "Co2(CO)8 at 10 Pa for 2 s, then Si3H8 at 100 Pa for 10 s, each followed by 5 s in vacuum. Single Co(CO)4 units are in equilibrium with larger molecules, which are taken to land as such units with no barrier.", "method": {"slab": "The slab was cut from the crystal at rev-vdW-DF2's lattice (a = 5.349 Å), and is 7.6 Å thick, with its lowest 60% of atoms held and Co and Si outermost. In rev-vdW-DF2 its surface energy is 16% above that of the lowest face that was tried, (111), at chemical potentials midway between those of the film's equilibria with its two neighbouring solids.", "dft": "Plane-wave PAW DFT in our DFT code. Each adsorbed fragment and each step was calculated alone on a slab about 11 to 14 Å wide. Learned potentials proposed poses and paths, and rev-vdW-DF2 gave the structures and the adsorbates' harmonic vibrations. r²SCAN+rVV10, optB88-vdW and RPBE are single points on those. optB88-vdW is close kin to rev-vdW-DF2, so their agreement shows little. RPBE has no dispersion, and can leave a molecule unbound on those structures, which acts as a false barrier to its landing, so its kinetics means little for bulky precursors.", "network": "The steps were listed by rule: the loss of each ligand, the scissions of small fragments, chosen transfers of H and of ligands, and the ways to volatile products. A step outside that list may be faster. A metal complex or silane that any of our cycles doses is taken only in the pose in which it lands, even where a step makes it on the face. Some have a form that is lower by 0.2 to about 2 eV, so such a step can be far too slow. No step here joins C* to C2*, which can matter. ", "rates": "Harmonic transition-state theory, on the adsorbates' own modes less a saddle's lowest, with those under 50 cm⁻¹ raised to that, and ideal gases with their full entropy. There's no tunnelling, and equivalent paths count once. Diffusion and a molecule's landing in its adsorbed state are assumed to have no barrier. An atom joins or leaves a solid, with no barrier, as a bare adatom. On a flat face a lone one usually lies well above the solid, so the last ligand may leave more easily at a real step or island. A metal atom can also do so with one of the face's O, as at a kink, and in a further run with one halogen. Either can give etching, which may or may not be real. Where DFT's layers of a compound film's own elements, or of Al or Zn, gather into islands, atoms also pass straight between those and the solids, which can speed etching as well as growth, though a step's values are a lone adatom's. Other atoms first have to leave theirs.", "simulation": "Our own mean-field rate equations, with 15 sites a nm² and nothing fitted to measurements, ran from the clean face for up to 100 cycles. Residues can go on building up for thousands, so even a growth that isn't marked as still changing may later fall, or stop. By-products never return, one with a metal, Si or B but no C or H leaves no faster than its vapour pressure in that functional allows (where it isn't also a reactant, and the calculated solids and 100 Pa of O2 can make it up; RPBE's is often many powers of ten above the others', and can give false etching), and the face keeps its structure. In a cycle, residues stay on top and block the face, and a solid that their chemical potentials favour is only noted. The precursor was also run by itself, on the steps that all its cycles on this face share, and once more with its metal's carbides, nitrides, oxides and phosphides free to grow and one atomic layer of the film within reach. Any carbon of its own can also become graphite, with no barrier, in a third such run, and in no other. In those three its own O, and its N except on a nitride, are crowded as its other fragments are. No other solid has a surface of its own, so the model can miss the growth of an oxide that ends a real window. The cycles ended sooner only where they repeated exactly, or were very slow to integrate. Any others are marked as still changing if their deposit varied by over 5% plus 0.005 atoms a nm² in the last 30, unless they swing. A swing's mean can depend on the time steps. The metal and each calculated compound of the film's two elements can grow, with no barrier to nucleation or to mixing, though a bare metal atom reaches a compound only through its pure solid, and one atomic layer of the earlier film can react in each cycle, or in the whole of a reactant's run by itself. Many windows rest on that depth. Si or B that nothing takes up stays adsorbed, so its dose limits itself by assumption. Bare foreign adatoms that are under 1e-20 a site name no solid, unless the face also holds islands of them, or bare carbon chains.", "crowding": "A fragment's binding weakens as in DFT's layers of it, or of one with the same two or more atoms other than H, and steeply beyond the densest, which a small cell can make too sharp for a large ligand. Any other, and NH3, is raised by the layer's spreading pressure times its van der Waals footprint, and if it's volatile by at most its binding. Any attraction in DFT's layers is left out, unless single atoms gather into islands. A gas with a calculated vapour pressure counts as volatile above 1e-4 Pa, a sharp switch that can itself start or stop the growth. Only this cycle's own layers lend their curves, so another cycle on this face may crowd the same fragment differently. A molecule that may lie on top of the layer takes almost no room, so one that evaporates slowly can pile up past a layer. A metal complex's saddle is raised as its reactants are, and any other by the mean of its two sides. There are no hydrogen bonds between unlike species, so NH3 and H2O are hindered too much. In 5678 of our rev-vdW-DF2 calculations of a fragment or a saddle in a layer of another, made after this rule was chosen, the mean rise was 0.52 eV, and 0.80 eV by this rule, whose mean error was 0.50 eV (77% of the rises' mean size). 40% of those layers were of O, CO, Cl or F, and 75% on pure metals. A full layer can jam, since a step's products need their whole size in it, which can give a false lack of growth. Growth can be very sensitive to those sizes: making one residue 7% smaller cut one cycle's a hundredfold, and giving fragments that differ only in H their own sizes, in place of one, moved some onsets by over 200 K, in several functionals alike. The model also assumes that H crowds only H, that bare metal atoms crowd only each other, that a co-reactant's own O, N, halogen, Si, B, Al or Zn species crowd only each other (but for O beside a halide or oxide precursor), and that all the rest crowd each other. In DFT's layers those groups do crowd each other. The assumption stands in for a real layer's defects and for reactions on top of it, so the groups' amounts can add up to more than a real face holds. One further run has a single group."}, "checks_against_measurements": ["This model missed our pass mark against published processes (70% of each outcome right, and temperatures within 50 K, better than guessing their median and 75% in order). So did an earlier version, whose cases guided its changes. It ran at its own doses, on flat faces, and is fitted to no case, but wasn't built blind to any. Growth counted, self-limited or not, at any temperature that the paper tried, unless one foreign solid stayed favoured. The figures are rev-vdW-DF2's. Its new cases are too few for a pass. Of 6 processes that grew the metal, it grew it in 3, but all of those are just old cases with one more dose. In 6 that grew an oxide or a nitride, it grew no metal, but nothing else either. For 7 precursors, its temperatures of decomposition were a mean 219 K from the published ones (42% of the absolute temperature; +162 K with its sign), or 120 K (23%; +40 K) if their carbon can become graphite, against 85 K for guessing their median. Many of the published ones are only upper bounds, and one is disputed. On the old cases, which are no test of the changes, it grew the metal in 19 of the 24 that did (RPBE in 4, and rev-vdW-DF2 in 2 if every adsorbate crowds every other), and wrongly in 3 of the 11 that didn't. It was off by 78 K (16%; +58 K) in 18 lowest reported temperatures of growth, against 47 K for guessing, and by 267 K (50%; +255 K) in 8 of decomposition, or 126 K (24%; +37 K) with graphite, against 86 K. Temperatures outside 50 to 650 °C count as those ends, and without graphite 9 of the 15 precursors didn't decompose below 650 °C. Most of the processes that grew the metal burn the ligands of Ru, Rh or Ir, and none confirms the model's growth from a chloride, or of a silicide or an aluminide.", "The model also missed our pass mark on published processes for Co, Cu, Ni, Pt, W and four nitrides, with no silicide or aluminide among them. They were listed beforehand, but the model was then changed after runs on closely related cycles, and a few weren't calculated. In rev-vdW-DF2 it grew the metal in 13 of 15 that did (7 if every adsorbate crowds every other, and 4 in RPBE), though two of those were only a Cu precursor's own decomposition. The count stayed at 13 until more of nitrogen's steps were added, which made it 14, but that came after these results had been seen, so the gain is no test. It grew the metal in just 2 of 12 more that had been set aside as poorer tests. It grew a conducting nitride in 2 of 10 that did, and only from 450 °C. Of 28 that gave an oxide, another nitride or nothing, it wrongly grew the conductor in 11 (4 with that crowding), and nothing in 14. With O₂ or O₃ as the only co-reactant, all 12 processes of Co, Cu, Ni and W really gave oxides, but it gave the metal in 7. It was off by a mean 122 K (23% of the absolute temperature; +89 K with its sign) in 11 lowest reported temperatures of growth, most of all on the nitrides, against 79 K for guessing their median. In 11 temperatures of decomposition, many only bounds and none on Cu or Ni, it was off by 264 K (51%; +264 K), or 135 K (26%; +84 K) with graphite, against 66 K. Those figures count as 650 °C the 2 that didn't grow below that, and the 7 that didn't decompose (1 with graphite).", "Against the tabulated enthalpies of 26 whole reactions of 12 precursors (halides, carbonyls and RuO₄), for each molecule of precursor, the mean absolute error was 1.57 eV (47% of the mean size) in rev-vdW-DF2, 1.59 (47%) in r²SCAN+rVV10, 1.94 (57%) in optB88-vdW and 1.76 (52%) in RPBE. Every one was too far uphill in every method, so the methods' spread doesn't show this error. VASP repeated three of them in all but RPBE, and was a further 0.05 to 0.36 eV uphill (2% to 13% of the error). In rev-vdW-DF2, 93 differences between them of over 0.3 eV (5.1 on average) were 15% off, and 95% had the right sign. So rev-vdW-DF2 missed our pass mark (0.5 eV and 15%). For 3 that burn two precursors' ligands, the mean absolute error was 5.53 eV (8.9% of the mean size) in rev-vdW-DF2, 4.46 (7.1%) in r²SCAN+rVV10, 5.67 (9.1%) in optB88-vdW and 4.88 (7.8%) in RPBE. So rev-vdW-DF2 missed our pass mark (the same).", "Against 15 barriers of small molecules on Ru, Rh, Ir and NiAl, derived from measurements (three are those of functionals that match molecular beams, one of them RPBE), the mean absolute error was 0.41 eV (46% of the mean size) in rev-vdW-DF2, 0.50 (55%) in r²SCAN+rVV10, 0.35 (39%) in optB88-vdW and 0.16 (18%) in RPBE. On average rev-vdW-DF2 put the 7 from the gas 0.56 eV (77%) too low, the 5 splittings on the surface 0.29 eV (31%) too low and the 3 recombinations 0.28 eV (22%) too high. In rev-vdW-DF2, 29 differences between them of over 0.2 eV (0.87 on average) were 58% off, and 86% had the right sign. So rev-vdW-DF2 missed our pass mark (0.2 eV and 25%, with differences under 50% off and 85% right in sign). RPBE met it. Trends between faces are barely tested. No measured case had a halogen, a precursor or a large ligand, or was on Mo or a silicide.", "Against 9 binding energies of H, O and small molecules on Ru, Rh and Ir, derived from measurements, the mean absolute error was 0.33 eV (29% of the mean size) in rev-vdW-DF2, 0.49 (43%) in r²SCAN+rVV10, 0.33 (29%) in optB88-vdW and 0.29 (25%) in RPBE. In rev-vdW-DF2, all of them were too strong. RPBE's error is mostly that of NH₃ and two alkanes, which it binds too weakly or not at all. In rev-vdW-DF2, 7 differences between them of over 0.2 eV (0.61 on average) were 25% off, and 100% had the right sign. So rev-vdW-DF2 missed our pass mark (0.2 eV and 25%, with differences under 50% off and 85% right in sign). Trends between faces are barely tested. No measured case had a halogen, a precursor or a large ligand, or was on Mo or a compound."], "this_network": {"fragments": 49, "steps": {"with a saddle": 64, "with no saddle on their lowest proposed path": 5, "with an estimated top": 2, "dropped, since a fragment of theirs falls apart by itself": 1}, "layers": 14}, "how_steps_are_given": "Each functional's list is the reaction energy and the barrier (electronic, in eV), and log10 of the rate constant per second at 200, 300 and 400 °C. All are for the bare face, and count from reactants that lie apart, so crowding changes them. A rate is the constant times each reactant's coverage, and a landing's is for one site at its dose's pressure. The bonds and the prefactor are rev-vdW-DF2's, and the prefactor goes with the electronic barrier at 300 °C. The lists of fastest steps rank only scissions, chosen transfers and desorption, and not additions or most other reverse steps, which may be faster.", "cycle": {"simulation": "rev-vdW-DF2's at 100 °C", "outcome": "self-limited growth, with solid C favoured; a dose converts or removes nearly all of the main solid within reach, so the amounts may depend on that assumed depth", "its last cycle's balance for each Co atom, to two figures, without traces but with side reactions, which an endless supply of gas can make huge": "Co(CO)4(g) + 0.67 Si3H8(g) → CoSi2(s) + 4 CO(g) + 2.7 H2(g)", "route": "One closed route along that cycle's net flows, for one unit of CoSi2. Others run beside it, so its net reaction needn't be the balance.", "net": {"reaction": "Co(CO)4(g) + 2/3 Si3H8(g) → CoSi2(s) + 4 CO(g) + 8/3 H2(g)", "electronic energy, and free energy at 200, 300 and 400 °C with each gas at 1 bar, in eV": {"rev-vdW-DF2": [0.46, -2.56, -3.13, -3.69], "r²SCAN+rVV10": [0.71, -2.32, -2.89, -3.45], "optB88-vdW": [0.71, -2.32, -2.88, -3.45], "RPBE": [0.81, -2.22, -2.78, -3.35]}, "agreement": "The functionals agree on the sign at 300 °C, where they differ by up to 0.35 eV, or 12% of its mean size.", "by_other_methods": {"about": "Enthalpy at 298 K, partly from measurement. The gases and the solid's free atoms are in each method, in Gaussians, with rev-vdW-DF2's vibrations. The atoms condense by their elements' measured enthalpies of sublimation (CRC Handbook, 2000), and a compound forms from its elements in rev-vdW-DF2. It has no spin–orbit coupling, whose lowering of a heavy atom would put deposition further downhill. No rate or simulation uses it. Against the tabulated enthalpies of 12 reductions of gaseous halides and oxides by H₂, the mean absolute error was 0.46 eV (20% of the mean size) in ωB97M-V, 0.55 (23%) in ωB97M(2) and 0.35 (15%) in CCSD(T). So ωB97M-V missed our pass mark (0.5 eV and 15%). On the 26 reactions by which the slabs' methods were checked, the mean absolute error was 0.72 eV (21% of the mean size) in ωB97M-V, 0.85 (25%) in ωB97M(2) and 0.32 (9.4%) in CCSD(T). On the 3 that burn ligands, the mean absolute error was 1.68 eV (2.7% of the mean size) in ωB97M-V, 1.68 (2.7%) in ωB97M(2) and 0.32 (2.1%) in CCSD(T) (on the 1 that gave a value). No scored case had Rh or Ir. The double hybrid ωB97M(2) can break down on Ni and Co complexes: it gives 4.0 eV for Ni(CO)4 → Ni + 4 CO, over twice CCSD(T)'s 1.9. No scored case had Co.", "enthalpy_at_25_°C_eV": {"ωB97M-V": -1.9, "ωB97M(2)": 0.95}}}, "doses": [{"dose": "Co2(CO)8", "sum": "Co(CO)4(g) + Si* → CoSi(s) + 4 CO(g)", "steps": [{"step": "Co(CO)4(g) → Co(CO)4*", "rev-vdW-DF2": [-1.82, 0.0, 2.8, 3.7, 3.7], "r²SCAN+rVV10": [-2.02, 0.0, 3.7, 3.7, 3.7], "optB88-vdW": [-1.77, 0.0, 3.1, 3.7, 3.7], "RPBE": [-0.4, 0.0, 1.3, 0.7, 0.4]}, {"step": "Co(CO)4* → Co(CO)3* + CO*", "rev-vdW-DF2": [-2.02, 0.0, 13.0, 13.1, 13.1], "r²SCAN+rVV10": [-2.07, 0.0, 13.0, 13.1, 13.1], "optB88-vdW": [-2.01, 0.0, 13.0, 13.1, 13.1], "RPBE": [-2.28, 0.0, 13.0, 13.1, 13.1], "bonds_at_the_saddle": "Co–C 3.75 Å", "log10_prefactor": 13.1}, {"step": "Co(CO)3* → Co(CO)2* + CO*", "rev-vdW-DF2": [-0.3, 0.31, 9.8, 10.4, 10.8], "r²SCAN+rVV10": [-0.3, 0.44, 8.4, 9.2, 9.7], "optB88-vdW": [-0.36, 0.28, 10.1, 10.6, 10.9], "RPBE": [-0.39, 0.3, 9.9, 10.4, 10.8], "bonds_at_the_saddle": "Co–C 2.16 Å", "log10_prefactor": 13.1}, {"step": "Co(CO)2* → Co(CO)* + CO*", "note": "Its lowest proposed path had no saddle. Any further barrier is the height of a pose on that path over the lowest one.", "rev-vdW-DF2": [-1.37, 0.12, 12.2, 12.5, 12.7], "r²SCAN+rVV10": [-1.51, 0.19, 11.4, 11.8, 12.1], "optB88-vdW": [-1.23, 0.22, 11.1, 11.6, 11.9], "RPBE": [-1.32, 0.22, 11.1, 11.6, 12.0], "log10_prefactor": 13.5}, {"step": "Co(CO)* → Co* + CO*", "rev-vdW-DF2": [-0.18, 0.56, 6.8, 7.8, 8.5], "r²SCAN+rVV10": [-0.1, 0.66, 5.8, 7.0, 7.8], "optB88-vdW": [-0.23, 0.59, 6.5, 7.6, 8.3], "RPBE": [-0.23, 0.62, 6.2, 7.3, 8.1], "bonds_at_the_saddle": "Co–C 2.11 Å", "log10_prefactor": 12.7}, {"step": "CO* → CO(g)", "times": "4", "rev-vdW-DF2": [1.72, 1.72, -1.8, 1.2, 3.3], "r²SCAN+rVV10": [1.85, 1.85, -3.2, 0.1, 2.4], "optB88-vdW": [1.71, 1.71, -1.7, 1.3, 3.4], "RPBE": [1.39, 1.39, 1.7, 4.1, 5.8], "log10_prefactor": 16.3}, {"step": "Co* → Co(s)", "reaction_energy_eV": {"rev-vdW-DF2": 1.18, "r²SCAN+rVV10": 1.08, "optB88-vdW": 1.07, "RPBE": 1.26}}, {"step": "1/2 Co(s) + Si* → 1/2 CoSi2(s)", "times": "2", "reaction_energy_eV": {"rev-vdW-DF2": -0.68, "r²SCAN+rVV10": -0.55, "optB88-vdW": -0.61, "RPBE": -0.56}}, {"step": "CoSi2(s) → CoSi(s) + Si*", "reaction_energy_eV": {"rev-vdW-DF2": 0.18, "r²SCAN+rVV10": 0.16, "optB88-vdW": 0.19, "RPBE": 0.08}}]}, {"dose": "Si3H8", "sum": "CoSi(s) + 2/3 Si3H8(g) → CoSi2(s) + 8/3 H2(g) + Si*", "steps": [{"step": "Si3H8(g) → SiH3SiHSiH2* + 2 H*", "times": "2/3", "note": "No minimum was found for Si3H8*, whose pieces stand for it.", "rev-vdW-DF2": [-2.39, 0.0, 4.9, 4.9, 4.8], "r²SCAN+rVV10": [-2.98, 0.0, 4.9, 4.9, 4.8], "optB88-vdW": [-2.16, 0.0, 4.9, 4.9, 4.8], "RPBE": [-1.23, 0.0, 4.9, 4.9, 4.8]}, {"step": "SiH3SiHSiH2* → SiH2SiH* + SiH3*", "times": "2/3", "rev-vdW-DF2": [-0.97, 0.06, 11.6, 11.7, 11.7], "r²SCAN+rVV10": [-1.22, 0.1, 11.2, 11.3, 11.4], "optB88-vdW": [-0.86, 0.07, 11.6, 11.7, 11.7], "RPBE": [-0.83, 0.11, 11.1, 11.3, 11.4], "bonds_at_the_saddle": "Si–Si 2.40 Å", "log10_prefactor": 12.2}, {"step": "SiH2SiH* → SiH2* + SiH*", "times": "2/3", "note": "Its lowest proposed path had no saddle. Any further barrier is the height of a pose on that path over the lowest one.", "rev-vdW-DF2": [0.08, 5.2, 6.6, 7.6], "r²SCAN+rVV10": [-0.08, 0.86, 4.1, 5.7, 6.9], "optB88-vdW": [0.24, 0.7, 5.8, 7.1, 8.0], "RPBE": [-0.01, 0.72, 5.6, 7.0, 7.9], "log10_prefactor": 13.3}, {"step": "SiH3* → SiH2* + H*", "times": "2/3", "rev-vdW-DF2": [0.03, 0.17, 11.9, 12.2, 12.4], "r²SCAN+rVV10": [-0.13, 0.16, 12.1, 12.3, 12.5], "optB88-vdW": [0.15, 0.2, 11.6, 11.9, 12.2], "RPBE": [0.06, 0.19, 11.7, 12.0, 12.3], "bonds_at_the_saddle": "Si–H 2.33 Å", "log10_prefactor": 13.7}, {"step": "SiH2* → SiH* + H*", "times": "4/3", "rev-vdW-DF2": [-0.36, 0.02, 12.9, 12.9, 12.9], "r²SCAN+rVV10": [-0.53, 0.0, 13.0, 13.1, 13.1], "optB88-vdW": [-0.28, 0.09, 12.2, 12.3, 12.4], "RPBE": [-0.4, 0.0, 13.0, 13.1, 13.1], "bonds_at_the_saddle": "Si–H 2.02 Å", "log10_prefactor": 13.1}, {"step": "SiH* → Si* + H*", "times": "2", "rev-vdW-DF2": [0.36, 0.63, 7.0, 8.1, 8.9], "r²SCAN+rVV10": [0.41, 0.77, 5.5, 6.9, 7.9], "optB88-vdW": [0.27, 0.56, 7.8, 8.8, 9.5], "RPBE": [0.41, 0.68, 6.4, 7.7, 8.5], "bonds_at_the_saddle": "Si–H 2.20 Å", "log10_prefactor": 13.7}, {"step": "CoSi(s) + Si* → CoSi2(s)", "reaction_energy_eV": {"rev-vdW-DF2": -0.18, "r²SCAN+rVV10": -0.16, "optB88-vdW": -0.19, "RPBE": -0.08}}, {"step": "2 H* → H2*", "times": "8/3", "rev-vdW-DF2": [0.13, 0.34, 10.7, 11.4, 11.8], "r²SCAN+rVV10": [0.29, 0.49, 9.2, 10.1, 10.7], "optB88-vdW": [0.09, 0.34, 10.7, 11.4, 11.8], "RPBE": [0.07, 0.31, 11.1, 11.7, 12.1], "bonds_at_the_saddle": "H–H 1.38 Å", "log10_prefactor": 14.4}, {"step": "H2* → H2(g)", "times": "8/3", "rev-vdW-DF2": [0.39, 0.39, 11.3, 11.8, 12.2], "r²SCAN+rVV10": [0.52, 0.52, 9.9, 10.7, 11.2], "optB88-vdW": [0.36, 0.36, 11.6, 12.1, 12.4], "RPBE": [0.22, 0.22, 13.0, 13.1, 13.1], "log10_prefactor": 15.3}]}]}, "competing_reactions": {"fastest_steps_of_each_reactant_and_ligand": {"Co(CO)4*": [{"step": "Co(CO)4* → Co(CO)3* + CO*", "values": "as above"}, {"step": "Co(CO)4* → Co(CO)4(g)", "rev-vdW-DF2": [1.82, 1.82, 0.3, 3.6, 5.8], "r²SCAN+rVV10": [2.02, 2.02, -1.8, 1.8, 4.3], "optB88-vdW": [1.77, 1.77, 0.9, 4.0, 6.2], "RPBE": [0.4, 0.4, 13.0, 13.1, 13.1], "log10_prefactor": 19.6}], "CO*": [{"step": "CO* → CO(g)", "values": "as above"}, {"step": "CO* → C* + O*", "rev-vdW-DF2": [-0.12, 2.06, -9.5, -5.8, -3.2], "r²SCAN+rVV10": [-0.36, 2.14, -10.3, -6.5, -3.8], "optB88-vdW": [-0.15, 2.07, -9.5, -5.8, -3.2], "RPBE": [0.16, 2.39, -13.0, -8.6, -5.6], "bonds_at_the_saddle": "C–O 1.78 Å", "log10_prefactor": 12.4}]}, "the_precursor_alone": {"about": "One dose and purge of the precursor on the clean face at 400 °C, in rev-vdW-DF2's simulation.", "gases_given_off_less_taken_up_per_nm2": {"CO(g)": 320, "Co(CO)4(g)": -82}, "left_on_each_nm2": {"Co(CO)*": 5.5, "Co*": 5.0}, "one_of_its_routes": "Co(CO)4(g) → Co(s) + 4 CO(g)", "steps": [{"step": "Co(CO)4(g) → Co(CO)4*", "values": "as above"}, {"step": "Co(CO)4* → Co(CO)3* + CO*", "values": "as above"}, {"step": "Co(CO)3* → Co(CO)2* + CO*", "values": "as above"}, {"step": "Co(CO)2* → Co(CO)* + CO*", "values": "as above"}, {"step": "Co(CO)* → Co* + CO*", "values": "as above"}, {"step": "CO* → CO(g)", "times": "4", "values": "as above"}, {"step": "Co* → Co(s)", "values": "as above"}]}, "by_thermodynamics": {"about": "Each reactant's most favourable overall reaction by itself or with the film, whatever its rate, among the calculated solids and this network's gases, by rev-vdW-DF2's free energy at 300 °C.", "Co2(CO)8": {"reaction": "7 CoSi2(s) + Co(CO)4(g) → 8 CoSi(s) + 2 SiO2(s) + 4 SiC(s)", "electronic energy, and free energy at 200, 300 and 400 °C with each gas at 1 bar, in eV": {"rev-vdW-DF2": [-14.39, -12.35, -11.95, -11.54], "r²SCAN+rVV10": [-15.42, -13.38, -12.98, -12.57], "optB88-vdW": [-14.68, -12.64, -12.24, -11.83], "RPBE": [-11.24, -9.2, -8.8, -8.38]}, "agreement": "The functionals agree on the sign at 300 °C, where they differ by up to 4.18 eV, or 36% of its mean size."}, "Si3H8": {"reaction": "Si3H8(g) → 3 Si(s) + 4 H2(g)", "electronic energy, and free energy at 200, 300 and 400 °C with each gas at 1 bar, in eV": {"rev-vdW-DF2": [-0.87, -2.29, -2.55, -2.82], "r²SCAN+rVV10": [-0.72, -2.15, -2.41, -2.68], "optB88-vdW": [-0.78, -2.2, -2.47, -2.74], "RPBE": [-0.21, -1.63, -1.89, -2.16]}, "agreement": "The functionals agree on the sign at 300 °C, where they differ by up to 0.66 eV, or 28% of its mean size."}}, "decomposition_in_the_gas": {"method": "Single points in Gaussian bases in our DFT code, on PBE0-D3(BJ) structures, for the single steps that a search with the learned potential OrbMol-v2 found likeliest. Saddles have transition-state theory's rates, and bonds that break without one a ceiling, from rejoining at every collision. The rates are for 10 Pa of the vapour in 100 Pa of N2, and are forward ones alone, so less is lost where the products rejoin. Surfaces, chains and routes of several steps aren't counted, and can be far faster. Against 5 measured rates of silanes' and aluminium alkyls' eliminations at high pressure, the rates were off by a mean factor of 18.1 in ωB97M-V, 19.8 in PBE0-D3(BJ) and 86.0 in r²SCAN-D4. As free-energy barriers, in ωB97M-V, 8 differences between them of over 0.2 eV (0.68 on average) were 29% off, and 100% had the right sign. So ωB97M-V missed our pass mark (tenfold, with differences under 50% off and 85% right in sign). No transition metal's rate was checked, nor the slowing at low pressure. These rates aren't in the simulation.", "Co2(CO)8": {"fastest_at_400_°C": "Co(CO)4 → Co(CO)3 + CO", "doubts": ["Some of these results are doubtful; see the notes after them."], "log10 of a ceiling on the calculated channels' forward rate per second at 200, 300 and 400 °C": {"ωB97M-V": [3.9, 5.0, 5.7], "PBE0-D3(BJ)": [2.6, 4.2, 5.1], "r²SCAN-D4": [4.0, 2.8, 4.0], "ωB97M(2)": [-4.2, -0.1, 2.8], "CCSD(T)": [4.8, 3.4, 4.5]}, "note": "The rate also counts the bridged molecule's own channels, which fade as it splits, so it can fall with temperature.", "notes_on_the_results": {"doubts": ["ωB97M-V's energy of Co(CO)4 → Co(CO)3 + CO is 36 kJ/mol below CCSD(T)'s 147 (both electronic), so the main value is unsure.", "The energy of Co(CO)4 → Co(CO)3 + CO by ωB97M(2) lies 40 kJ/mol outside the other functionals' 111 to 160 (all electronic). Either side may be wrong."]}}, "Si3H8": {"fastest_at_400_°C": "Si3H8 → SiH3SiH + SiH4", "log10 of a ceiling on the calculated channels' forward rate per second at 200, 300 and 400 °C": {"ωB97M-V": [-6.4, -2.3, 0.6], "PBE0-D3(BJ)": [-8.8, -4.2, -1.2], "r²SCAN-D4": [-8.9, -4.2, -1.1], "ωB97M(2)": [-6.9, -2.7, 0.2], "CCSD(T)": [-7.0, -2.7, 0.2]}}}}, "simulated_growth": {"about": "Simulated every 25 °C. Growth is the metal's atoms a nm² in the last cycle, and counts from 0.15. It's unlimited, as in chemical vapour deposition, if it's over 30 or if a dose of the precursor by itself still deposits over a quarter as much after 200 to 1,900 s of it, on the shared steps, which lack any traps or routes that this cycle's add. That deposit may then still be changing, by tenfold or more. What one reactant deposits otherwise is named at about that share, and etching is a net loss of the metal. Such rates assume an endless supply of gas. Self-limited growth needn't be saturated, since the cycle may clear the residues that stop a reactant by itself. A window is where growth is self-limited, the metal's share of the deposit is within 9 at.% of the film's, the precursor doesn't go on depositing with its residues, and no foreign solid is named. One is named only if it's favoured at the end of every dose (in unlimited growth, of the precursor's), among the elements and the incomplete set of compounds, nearly all binary, that were calculated. The face also has to hold over one atom a nm² of each of its foreign elements, even if only in whole ligands, so a solid may be favoured within a window too. Of several, the one that gains most for each of its atoms is named, though another may be more stable. All four functionals put every checked deposition from a halide, a carbonyl or RuO4 too far uphill, by about half of its enthalpy's mean size, so a lack of growth, or etching, may be false even where they agree.", "doubt": "Any metal from the precursor by itself grows at this compound face's rates, though it would soon cover the face, so such growth may be false. The precursor's carbon has no sink in the model's main runs, so any that stays shuts the face, and limits the growth by assumption. A lack of deposition by the precursor alone, or a window's upper end, is therefore no sign that it's stable. In the other limit, if its carbon can also become graphite with no barrier, which may be too easy, the precursor alone first goes on depositing at 225 °C in rev-vdW-DF2. Only bare C atoms and chains become graphite, so any other fragments can jam the face, and delay that by over 100 K. In rev-vdW-DF2 at 100 to 400 °C a dose converts or removes nearly all of the main solid in the one layer within reach, so with a deeper reach it might go on. Whether rev-vdW-DF2 has a window rests on which adsorbates are assumed to crowd each other.", "rev-vdW-DF2": {"outcomes": {"50 °C": "self-limited growth, with solid SiO2 favoured", "75 °C": "self-limited growth, with solid SiC favoured", "100 to 125 °C": "self-limited growth, with solid C favoured; a dose converts or removes nearly all of the main solid within reach, so the amounts may depend on that assumed depth", "150 °C": "self-limited growth, with solid SiC favoured; a dose converts or removes nearly all of the main solid within reach, so the amounts may depend on that assumed depth", "175 to 475 °C": "unlimited growth, with solid C favoured; a dose converts or removes nearly all of the main solid within reach, so the amounts may depend on that assumed depth", "500 to 650 °C": "unlimited growth, with solid C favoured"}, "°C": [100, 150, 200, 250, 300, 350, 400], "Co in a cycle": [26, 30, 31, 35, 53, 68, 110], "Si in a cycle": [52, 59, 62, 71, 110, 140, 220], "Co from the precursor alone, with no sink for its carbon": [0, 0.03, 0.13, 1.2, 5.4, 19, 58], "Co from the precursor alone, if its residues can form solids, and its carbon graphite, with no barrier": [0, 0.03, 0.13, 1.2, 5.4, 19, 58], "C left in broken ligands by its first dose": [0, 0, 0, 0, 0, 0, 0]}, "r²SCAN+rVV10": {"outcomes": {"50 °C": "no growth of CoSi2, with solid SiO2 favoured", "75 to 100 °C": "no growth of CoSi2, with solid C favoured", "125 °C": "self-limited growth, off the film's composition, with solid C favoured", "150 °C": "self-limited growth, with solid SiC favoured; a dose converts or removes nearly all of the main solid within reach, so the amounts may depend on that assumed depth", "175 °C": "self-limited growth, with solid C favoured; a dose converts or removes nearly all of the main solid within reach, so the amounts may depend on that assumed depth", "200 to 450 °C": "unlimited growth, with solid C favoured; a dose converts or removes nearly all of the main solid within reach, so the amounts may depend on that assumed depth", "475 to 650 °C": "unlimited growth, with solid C favoured"}, "°C": [100, 150, 200, 250, 300, 350, 400], "Co in a cycle": [0.02, 16, 30, 34, 42, 62, 110], "Si in a cycle": [0.02, 31, 60, 68, 83, 120, 220], "Co from the precursor alone, with no sink for its carbon": [0.0096, 0.12, 0.82, 2.6, 7.8, 24, 71], "Co from the precursor alone, if its residues can form solids, and its carbon graphite, with no barrier": [0.0096, 0.12, 0.82, 2.6, 7.8, 24, 71], "earlier_cycles_that_did_grow_where_the_last_doesn't,_if_ten_or_more": {"50 °C": 30}, "C left in broken ligands by its first dose": [0, 0, 0, 0, 0, 0, 0], "at_100_°C_where_the_cycles_give_no_growth": {"left_on_each_nm2": {"Co(CO)*": 5.6, "Co*": 5.0, "SiH3SiH*": 3.7}, "most_limiting_step": "SiH3SiH* → SiH3* + SiH*, in the dose and purge of Si3H8. Its barrier on the bare face is 1.16 eV. Made ten times faster both ways, it raises the growth a few cycles later from 0.02 to 0.24, the most of 22 tried that pile up no residue. Over the last 20 of 200 more cycles the mean growth is 0.24 with that haste, and 0.02 without."}}, "optB88-vdW": {"outcomes": {"50 °C": "self-limited growth, with solid SiO2 favoured", "75 °C": "self-limited growth, with solid SiC favoured; a dose converts or removes nearly all of the main solid within reach, so the amounts may depend on that assumed depth", "100 °C": "self-limited growth, with solid C favoured; a dose converts or removes nearly all of the main solid within reach, so the amounts may depend on that assumed depth", "125 to 425 °C": "unlimited growth, with solid C favoured; a dose converts or removes nearly all of the main solid within reach, so the amounts may depend on that assumed depth", "450 to 650 °C": "unlimited growth, with solid C favoured"}, "°C": [100, 150, 200, 250, 300, 350, 400], "Co in a cycle": [29, 31, 34, 56, 72, 120, 290], "Si in a cycle": [57, 62, 68, 110, 140, 250, 580], "Co from the precursor alone, with no sink for its carbon": [0.0088, 0.044, 0.67, 5.1, 21, 75, 240], "Co from the precursor alone, if its residues can form solids, and its carbon graphite, with no barrier": [0.0088, 0.044, 0.67, 5.1, 21, 75, 240], "C left in broken ligands by its first dose": [0, 0, 0, 0, 0, 0, 0]}, "RPBE": {"outcomes": {"50 °C": "no growth of CoSi2", "75 °C": "self-limited growth", "100 °C": "self-limited growth, with solid SiC favoured", "125 to 175 °C": "self-limited growth", "200 to 500 °C": "self-limited growth; a dose converts or removes nearly all of the main solid within reach, so the amounts may depend on that assumed depth", "525 to 625 °C": "unlimited growth; a dose converts or removes nearly all of the main solid within reach, so the amounts may depend on that assumed depth", "650 °C": "unlimited growth"}, "°C": [100, 150, 200, 250, 300, 350, 400], "Co in a cycle": [1.0, 8.5, 24, 29, 29, 28, 28], "Si in a cycle": [2.1, 17, 48, 58, 58, 57, 55], "Co from the precursor alone, with no sink for its carbon": [0.015, 0.019, 0.024, 0.03, 0.042, 0.12, 0.61], "Co from the precursor alone, if its residues can form solids, and its carbon graphite, with no barrier": [0.015, 0.019, 0.024, 0.03, 0.042, 0.12, 0.61], "C left in broken ligands by its first dose": [0, 0, 0, 0, 0, 0, 0], "at_50_°C_where_the_cycles_give_no_growth": {"left_on_each_nm2": {"Si*": 14, "CO*": 4.4, "Co*": 3.2, "Co(CO)*": 0.57}, "most_limiting_step": "CO* → CO(g), in the dose and purge of Co2(CO)8. Its barrier on the bare face is 1.39 eV. Made ten times faster both ways, it raises the growth a few cycles later from 0.062 to 0.12, the most of 14 tried that pile up no residue. Over the last 20 of 200 more cycles the mean growth is 0.16 with that haste, and 0.062 without."}}, "rev-vdW-DF2, if every adsorbate crowds every other": {"50 °C": "self-limited growth, with solid SiO2 favoured", "75 °C": "self-limited growth", "100 to 250 °C": "self-limited growth; a dose converts or removes nearly all of the main solid within reach, so the amounts may depend on that assumed depth", "275 °C": "unlimited growth, with solid C favoured; a dose converts or removes nearly all of the main solid within reach, so the amounts may depend on that assumed depth", "300 to 350 °C": "unlimited growth; a dose converts or removes nearly all of the main solid within reach, so the amounts may depend on that assumed depth", "375 to 650 °C": "self-limited growth; a dose converts or removes nearly all of the main solid within reach, so the amounts may depend on that assumed depth"}}, "one_simulated_cycle": {"about": "Cycle 41 of rev-vdW-DF2's simulation at 100 °C, on each nm². Only the largest amounts are given.", "doses": [{"dose": "Co2(CO)8", "gases_given_off_less_taken_up": {"CO(g)": 100, "Co(CO)4(g)": -26, "H2(g)": 0.17}, "left_after_its_purge": {"Co(CO)*": 5.6, "Co*": 4.9}, "change_in_solids": {"CoSi(s)": 23, "CoSi2(s)": -5.0}}, {"dose": "Si3H8", "gases_given_off_less_taken_up": {"H2(g)": 69, "Si3H8(g)": -17, "CO(g)": 0.63, "SiH4(g)": 0.023}, "left_after_its_purge": {"Si*": 13, "CO*": 4.9, "Co*": 2.6, "Co(CO)*": 0.086, "SiH3SiH*": 0.086}, "change_in_solids": {"CoSi2(s)": 31, "CoSi(s)": -23}}]}, "simulated_window_up_to_400_°C": {"rev-vdW-DF2": "none", "r²SCAN+rVV10": "none", "optB88-vdW": "none", "RPBE": "75 and 125 to 400 °C", "agreement": "The functionals disagree on whether there is one.", "rev-vdW-DF2, if every adsorbate crowds every other": "75 to 250 and 375 to 400 °C", "what the precursor's own deposition leaves of each window if its carbon can also become graphite with no barrier": {"RPBE": "75 and 125 to 400 °C"}, "self-limited growth, without the window's other conditions": {"rev-vdW-DF2": "50 to 150 °C", "r²SCAN+rVV10": "125 to 175 °C", "optB88-vdW": "50 to 100 °C", "RPBE": "75 to 400 °C"}}}